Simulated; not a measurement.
{"property": "capture of carriers at a defect's level", "host": "wurtzite GaN", "formula": "GaN", "space_group": "P6_3mc", "defect": "Cd on a site of Ga next to a vacancy of Ga", "symbol": "Cd_Ga–v_Ga", "level": "(+1/0)", "series": ["Capture at the levels of Cd_Ga–v_Ga in wurtzite GaN", "Capture at the (+1/0) level of Cd_Ga in wurtzite GaN, alone and with a neighbouring defect", "Capture at the (+1/0) level of v_Ga in wurtzite GaN, alone and with a neighbouring defect"], "method": "Every value is calculated by DFT, and not measured, in our plane-wave PAW DFT code. Each is under its method's name: the screened hybrid HSE06; DD-r²SCAN, which is r²SCAN with a share of 1/ε∞ = 0.184 of unscreened exact exchange; the middle-range hybrid HISS; or plain r²SCAN, whose gap is too narrow. The cell has 156 sites, on r²SCAN's lattice, with one mean-value k-point and smooth cutoffs centred on 480 eV (HSE06 and HISS) and 510 eV (DD-r²SCAN and r²SCAN). Each charge's start came from a search of many sites, shapes and spins in r²SCAN and HSE06, on an earlier build. HSE06 relaxed those starts. To find two states that a downhill path joins, one charge's structure is then given the other charge and relaxed. Each method relaxed both states at those spins, and followed each along the line through the minima, with closed shells kept unpolarised. Lower electronic states were searched for at both minima's structures, and not at the other points. The points take a looser SCF tolerance than the default, which moved a test's energy by under 0.2 meV. Where the carrier leaves its orbital on the defect, the difference of the two curves is extended as a straight line. Levels have Kumagai and Oba's correction (Phys. Rev. B 89, 195205), and count from that method's own band edges. The ions beyond the cell are added, as a second vibration that a point charge displaces, to the relaxation energies, Huang–Rhys factors, light, barriers and cross-sections. Cross-sections follow Alkauskas, Yan and Van de Walle (Phys. Rev. B 90, 075202), on each method's anharmonic curves. All take HSE06's electron–phonon coupling with the bands within 26 meV of the edge, uncorrected for the cell's charge, and a point charge's Sommerfeld factor at HSE06's harmonic mean mass. That analysis is by our own code. There is no spin–orbit coupling, dispersion term, vibrational entropy or narrowing of the gap by vibrations.", "lab_check": {"result": "This kind missed most of the marks that were set before it was compared with measurements. Only its levels passed. The figures are HSE06's, mostly for Si, Ge and GaN, and no gate oxide or silicon nitride was checked.", "levels": "Passed in HSE06 and DD-r²SCAN, and missed in the other two. 55 of 57 were found, and missed by 0.13 eV on average (10% of the gap), and by up to 0.67. DD-r²SCAN's missed by 0.13, HISS's by 0.18 and r²SCAN's by 0.28. Differences within a host missed by 0.14 eV, which is 90% of their mean size, though those over 0.2 eV had the right sign in 93% of pairs. The only three in oxides (Ga₂O₃ and ZnO) were all about 0.4 eV too shallow (34 to 71% of their depth). HSE06's gaps of GaN and AlN are 8% too narrow, and the other hybrids' 5 to 16% too wide. Oxides' gaps may be further off.", "relaxation_energies": "Missed. 20 were too large by 0.17 eV on average (53% of the measured mean), as an offset and not a factor, and the other hybrids' were larger still. In GaN about 0.07 eV of that comes from how the measured ones are defined. Changes within a host were good to 28%, and those over 0.1 eV had the right sign in 96% of pairs. Ten phonon energies were 37% too low, largely as they leave out the ions beyond the cell.", "light": "Missed. All 16 energies were too low, by 0.45 eV on average (17%; DD-r²SCAN's missed by 12% and HISS's by 11%) and by up to 1.3 in ZnO, though changes over 0.2 eV within a host all had the right sign. Ten widths in GaN were within 11% on average, but their order was unreliable.", "cross_sections": "Missed badly. 30 of 44 got a value. The 16 that release under three times their relaxation energy were off by a median factor of 10, and by up to 10⁵. The other 14 were off by a median factor of about 6,000, and by up to 10¹⁰ or more, nearly all too low, as were all 7 at attractive centres.", "barriers": "Missed. The cross-sections' own had a value for only 11, which missed by 0.02 eV on average, or as much as their size. Of the 16 classical barriers on the curves, 8 were under 0.1 eV, and the rest were 0.12 to 2.3 eV. So a high barrier or a small cross-section here doesn't show that the real capture is slow."}, "known_error": "A random sample, of 69 levels of 25 defects, was repeated in HSE06 in a cell about twice as large, at one k-point. In gaps over 2 eV the levels moved by 0.3% of the gap on average, the relaxation energies by 1.5% of their mean and the barriers by 5% of theirs. In narrower gaps those were 1.3%, 7% and 27%, the last mostly in a few cases. Cross-sections typically moved under twofold, but at worst by over 10⁵ (in Ge). By the later, fuller set of those repeats, about one in nine distances between the minima, and one in seven Huang–Rhys factors, moved by 10% or more. Searching 26 crossings in all coordinates changed their barriers by about 20% of their mean, and lowered 5 by over 0.1 eV. In a small cell, VASP's HSE06 repeated 172 sums of the two relaxation energies to 0.3% of their mean in the wider gaps, and to 0.5% in the narrower. In one more it ended in another electronic state, and was 55% higher. A barrier that rests on an extended curve is rough. Searching 61 defects again, with three times the random moves, found a lower state at 7 of their 183 stable charges (4%).", "definitions": "Q is the mass-weighted distance along the straight line from the higher charge's minimum (x = 0) to the lower's (x = 1). A charge's relaxation energy is its energy at the other's structure above its own minimum. Its phonon energy is from the cell's curvature along Q about that minimum, and its Huang–Rhys factor counts the phonons in its relaxation. A barrier on the curves is the least classical energy at which the two states meet, with the carrier at its band's edge. Tunnelling or a crossing off the line can make a real activation energy far lower, and a repulsive centre's field adds to it. Marcus's is (released − λ)²/4λ, for the mean relaxation energy λ, where the two are within twofold. A capture is inverted if it releases more than the final charge's relaxation energy. Light's energies are vertical ones, between the level and that band's edge. They're given where they lie in the gap and both charges keep the carrier on the defect, and don't show that it glows. A width is at half height, for a Gaussian. It takes one vibration along the line for all those in the cell, and so is narrower than they would give wherever soft and stiff ones both take part. A cross-section is for direct capture by many phonons alone, into one final structure, and is the coefficient over √(3kT/m), with the density-of-states mass. It leaves out capture through excited or hydrogen-like states, other vibrations, Auger capture and light, so a real one can be far larger. The carrier is taken to be in its band, though many oxides trap holes by themselves. A host's atom between the sites, with an empty site beside it, has sometimes just swung aside by about 1 Å, with its bonds whole. A small v is a vacancy.", "notes_with_values_in_HSE06_unless_they_name_another_method": ["Some of these results are doubtful; see the notes after them."], "band_gap_eV": {"HSE06": 3.21, "DD-r²SCAN": 3.69, "HISS": 4.06, "r²SCAN": 2.36}, "level_above_valence_band_eV": {"HSE06": 1.06, "DD-r²SCAN": 1.35, "HISS": 1.51, "r²SCAN": 0.58}, "distance_between_the_minima_u½Å": {"HSE06": 1.91, "DD-r²SCAN": 1.91, "HISS": 1.92, "r²SCAN": 1.62}, "longest_move_of_an_atom_Å": {"HSE06": 0.14, "DD-r²SCAN": 0.13, "HISS": 0.12, "r²SCAN": 0.11}, "part_of_each_relaxation_energy_from_ions_beyond_the_cell_eV": 0.14, "states": [{"charge": 1, "net_spin_μB": 1, "structure_in_HSE06": "One N lies between the sites, with 1 N at 1.23 Å and 2 Ga at 2.10 to 2.11 Å. One N lies between the sites, with 1 N at 1.23 Å and 2 Ga at 2.09 to 2.10 Å. One Cd lies on a 4-fold site of Ga, with 3 N at 2.13 to 2.15 Å. A 4-fold site of Ga is empty, 1.70 Å from the N, 1.69 Å from the N and 3.17 Å from the Cd. A 4-fold site of N is empty, 2.27 Å from the N, 1.09 Å from the N and 4.91 Å from the Cd.", "relaxation_energy_eV": {"HSE06": 0.54, "DD-r²SCAN": 0.61, "HISS": 0.72, "r²SCAN": 0.38}, "phonon_energy_meV": {"HSE06": 33, "DD-r²SCAN": 34, "HISS": 36, "r²SCAN": 29}, "Huang_Rhys_factor": {"HSE06": 14.0, "DD-r²SCAN": 15.0, "HISS": 18.0, "r²SCAN": 9.6}}, {"charge": 0, "net_spin_μB": 0, "structure_in_HSE06": "One N lies between the sites, with 1 N at 1.23 Å and 2 Ga at 2.09 to 2.10 Å. One N lies between the sites, with 1 N at 1.23 Å and 2 Ga at 2.08 to 2.09 Å. One Cd lies on a 4-fold site of Ga, with 3 N at 2.13 to 2.16 Å. A 4-fold site of Ga is empty, 1.71 Å from the N, 1.69 Å from the N and 3.14 Å from the Cd. A 4-fold site of N is empty, 2.27 Å from the N, 1.09 Å from the N and 4.88 Å from the Cd.", "relaxation_energy_eV": {"HSE06": 0.68, "DD-r²SCAN": 0.7, "HISS": 0.76, "r²SCAN": 0.51}, "phonon_energy_meV": {"HSE06": 36, "DD-r²SCAN": 36, "HISS": 38, "r²SCAN": 35}, "Huang_Rhys_factor": {"HSE06": 17.0, "DD-r²SCAN": 17.0, "HISS": 18.0, "r²SCAN": 12.0}}], "electron_capture": {"reaction": "Cd_Ga–v_Ga(+1) + e⁻ → Cd_Ga–v_Ga(0)", "centre": "attractive", "energy_released_eV": {"HSE06": 2.16, "DD-r²SCAN": 2.34, "HISS": 2.55, "r²SCAN": 1.78}, "Marcus's_barrier_eV": {"HSE06": 0.98, "DD-r²SCAN": 1.08, "HISS": 1.1, "r²SCAN": 1.02}, "emitted_light_eV": {"HSE06": 1.48, "DD-r²SCAN": 1.64, "HISS": 1.79, "r²SCAN": 1.28}, "its_width_at_0_K_eV": {"HSE06": 0.42, "DD-r²SCAN": 0.43, "HISS": 0.45, "r²SCAN": 0.39}, "absorbed_light_that_frees_the_carrier_eV": {"HSE06": 2.7, "DD-r²SCAN": 2.95, "HISS": 3.27, "r²SCAN": 2.16}, "doubts_on_the_cross_section": "In HSE06 the capture releases over three times its relaxation energy, where one vibration gives far too little, and other routes usually take over. With the coupling at Cd_Ga–v_Ga(+1) instead, HSE06 gives 1e-22 cm². An attractive centre often captures much faster through its hydrogen-like states.", "direct_multiphonon_cross_section_at_300_K_cm²": {"HSE06": 8.8e-24, "DD-r²SCAN": "under 1e-24", "HISS": "under 1e-24", "r²SCAN": 7.6e-23}, "in_HSE06": {"coupling_eV_per_u½Å": 0.0015, "coupling_taken_at": "Cd_Ga–v_Ga(0)", "Sommerfeld_factor_at_300_K": 7.4, "coefficient_at_300_K_cm³_per_s": 2.3e-16, "cross_section_cm²": {"150 K": 1.2e-24, "450 K": 8e-23}, "its_activation_energy_near_300_K_eV": 0.12}}, "hole_capture": {"reaction": "Cd_Ga–v_Ga(0) + h⁺ → Cd_Ga–v_Ga(+1)", "centre": "neutral", "energy_released_eV": {"HSE06": 1.06, "DD-r²SCAN": 1.35, "HISS": 1.51, "r²SCAN": 0.58}, "barrier_rests_on_an_extended_curve_in": "DD-r²SCAN and HISS", "barrier_on_the_curves_eV": {"HSE06": "not found, as the level stops moving", "DD-r²SCAN": "0.2 to 0.4, by where the extension begins", "r²SCAN": 0.04}, "Marcus's_barrier_eV": {"HSE06": 0.08, "DD-r²SCAN": 0.19, "HISS": 0.2, "r²SCAN": 0.01}, "emitted_light_eV": {"HSE06": 0.51, "DD-r²SCAN": 0.74, "HISS": 0.79, "r²SCAN": 0.21}, "its_width_at_0_K_eV": {"HSE06": 0.32, "HISS": 0.43}, "absorbed_light_that_frees_the_carrier_eV": {"HSE06": 1.73, "DD-r²SCAN": 2.05, "HISS": 2.27, "r²SCAN": 1.09}, "direct_multiphonon_cross_section_at_300_K_cm²": {"HISS": 6.1e-17, "r²SCAN": 4.7e-15}, "in_HSE06": {"coupling_eV_per_u½Å": 0.029, "coupling_taken_at": "Cd_Ga–v_Ga(+1)", "Sommerfeld_factor_at_300_K": 1.0}}, "agreement_between_methods": {"the_level_lies": {"in the gap's lower half": "HSE06, DD-r²SCAN, HISS and r²SCAN"}, "the_lower_barrier_on_the_curves_is": {"the hole's": "HISS and r²SCAN"}, "the_electron's_capture_is": {"inverted": "HSE06, DD-r²SCAN, HISS and r²SCAN"}, "the_hole's_capture_is": {"inverted": "HSE06, DD-r²SCAN, HISS and r²SCAN"}, "range_of_λ_among_the_hybrids_as_percent_of_its_mean": 20}, "atoms_in_HSE06": {"orbital_that_takes_the_carrier": "By Löwdin's projections at x = 0.5 and one k-point, which can make like atoms differ, it has 68% on N7 (mostly p) and 7% on N3 (mostly p), and 8% on the half of the atoms that is furthest from the defect.", "bonds_and_near_distances_that_change_most_Å_from_+1_to_0": ["N1–N7 3.445 → 3.320", "N7–N2 3.436 → 3.314", "Ga8–N7 1.945 → 1.861", "Ga6–N7 1.940 → 1.870", "N7–Ga7 1.921 → 1.854", "N7–N3 3.466 → 3.416", "Ga8–N8 1.925 → 1.973", "Ga6–N10 1.938 → 1.976", "Ga7–N9 1.946 → 1.983"], "shortest_distances_between_a_vacancy's_neighbours_Å": ["N–N 1.23 → 1.23 (3.18 in the perfect crystal)", "N–N 3.25 → 3.30 (3.18 in the perfect crystal)", "N–N 3.26 → 3.31 (3.18 in the perfect crystal)", "N–N 3.44 → 3.31 (3.18 in the perfect crystal)", "N–N 3.44 → 3.32 (3.18 in the perfect crystal)", "N–N 3.47 → 3.42 (3.18 in the perfect crystal)"], "columns": "atom | place at x = 0, in Å from the defect's middle | move to x = 1, in Å | moments at x = 0 and 1, in μB | Bader charges likewise", "nearest_atoms": ["N1 | -0.53 0.20 -0.41 | -0.01 0.00 0.00 | 0.00 0.00 | -0.59 -0.59", "N2 | 0.09 1.26 -0.41 | -0.01 0.00 0.00 | 0.00 0.00 | -0.59 -0.58", "Cd1 | -0.66 -2.67 0.56 | 0.04 0.02 -0.01 | 0.00 0.00 | 1.01 1.01", "N3 | 0.89 0.09 2.52 | -0.02 0.01 0.06 | 0.04 0.00 | -1.65 -1.66", "Ga1 | 0.88 1.84 -2.25 | 0.01 -0.02 0.01 | 0.00 0.00 | 1.66 1.66", "Ga2 | -0.63 -0.78 -2.27 | 0.02 0.00 0.00 | 0.00 0.00 | 1.65 1.65", "Ga3 | -0.88 2.85 0.57 | 0.00 -0.01 0.00 | 0.00 0.00 | 1.65 1.65", "Ga4 | -2.39 0.25 0.58 | 0.00 0.00 0.00 | 0.00 0.00 | 1.64 1.64", "N4 | -0.70 -2.63 2.68 | 0.00 0.00 0.00 | 0.00 0.00 | -1.63 -1.64", "N6 | -2.43 -3.61 -0.20 | 0.01 0.01 0.01 | 0.00 0.00 | -1.63 -1.64", "N7 | 2.71 -0.95 -0.23 | -0.12 0.06 0.04 | 0.75 0.00 | -1.22 -1.66", "Ga5 | 2.80 3.02 0.66 | 0.00 -0.02 -0.01 | 0.00 0.00 | 1.60 1.60", "N8 | 0.97 0.05 -2.86 | 0.01 -0.01 -0.01 | 0.01 0.00 | -1.68 -1.69", "Ga6 | 2.54 -2.72 0.54 | 0.01 0.09 -0.05 | 0.03 0.00 | 1.70 1.69", "N9 | 4.09 1.93 -0.13 | 0.01 -0.01 0.00 | 0.00 0.00 | -1.67 -1.67", "Ga7 | 4.11 0.10 0.56 | -0.08 -0.06 -0.05 | 0.03 0.00 | 1.70 1.69", "Ga8 | 2.52 -0.85 -2.17 | 0.01 -0.01 0.11 | 0.03 0.00 | 1.70 1.69", "N10 | 2.50 -2.67 2.48 | 0.00 0.00 -0.01 | 0.00 0.00 | -1.68 -1.68"]}, "curves_in_HSE06": {"columns": "x | Q in u½Å | the cell's energy in eV above its own minimum, of Cd_Ga–v_Ga(+1) | of Cd_Ga–v_Ga(0). Brackets mark a point that the curve leaves out, as one charge's electrons are changing their state there or before it, and a dash one that wasn't obtained.", "points": ["-2.35 | -4.50 | 2.587 | (5.156)", "-1.71 | -3.27 | 1.391 | 3.563", "-1.11 | -2.13 | 0.597 | 2.267", "-0.54 | -1.04 | 0.144 | 1.246", "0.00 | 0.00 | 0.000 | 0.535", "0.25 | 0.48 | 0.029 | 0.304", "0.50 | 0.96 | 0.115 | 0.136", "0.75 | 1.43 | 0.247 | 0.034", "1.00 | 1.91 | 0.401 | 0.000", "1.51 | 2.88 | 0.706 | 0.143", "2.03 | 3.89 | (1.218) | 0.603", "2.57 | 4.91 | – | 1.401", "3.13 | 5.99 | – | 2.599"]}, "host_crystal": {"primitive_cell_Å": ["3.1839 0.0000 0.0000", "-1.5920 2.7574 0.0000", "0.0000 0.0000 5.1846"], "supercell_matrix": [[3, -1, 1], [-2, -3, 2], [1, -2, -2]], "nearest_image_Å": 12.6, "means_over_directions_in_r²SCAN": {"optical_permittivity": 5.43, "static_permittivity": 9.95, "mean_longitudinal_optical_phonon_meV": 91}, "masses_of_one_band_and_valley_in_HSE06": {"electron": {"density_of_states": 0.2, "harmonic_mean": 0.2}, "hole": {"density_of_states": 1.4, "harmonic_mean": 0.51}}}, "notes_on_the_results": {"notes_with_values_in_HSE06_unless_they_name_another_method": ["The search for starts, in HSE06 or r²SCAN, met a state well under its own lowest Cd_Ga–v_Ga(+1), at this charge or another, in which the host had rearranged further or another defect had formed. That state wasn't taken as a start.", "The search for starts, in HSE06 or r²SCAN, met a state a little under its own lowest Cd_Ga–v_Ga(0), at this charge or another, in which the host had rearranged further or another defect had formed. That state wasn't taken as a start.", "In HSE06 the level stops moving along the line before it reaches the valence band. An excited state, which an extended curve may follow, or other motions could still take it there, so this doesn't show that holes are captured slowly.", "In HSE06 the carrier moves to other atoms on the way to the valence band, and the curves follow it. Its first orbital might still reach the band.", "In DD-r²SCAN the range of the hole's barrier includes an extension from a point at which two orbitals seem to mix, which tends to be too high.", "In DD-r²SCAN the curves leave out one or more points at or between the minima, from where the energy or slope breaks from their trend, so barriers beyond that are less sure."]}, "run_times": ["HSE06 relaxation and search for lower electronic states in our DFT code, 3 runs (155 atoms): 22 to 25 s each on one H100.", "HSE06 in our DFT code: both charges' relaxations, the points of both curves, and the searches for lower electronic states (155 atoms): 172 s on one H100.", "HSE06 relaxation of the perfect supercell, and band edges in the primitive cell, in our DFT code (156 atoms): 19 s on one H200.", "HSE06 electron–phonon couplings with the band edges in our DFT code (155 atoms): 126 s on one H100.", "DD-r²SCAN in our DFT code: both charges' relaxations, the points of both curves, and the searches for lower electronic states (155 atoms): 237 s on one H100.", "DD-r²SCAN relaxation of the perfect supercell, and band edges in the primitive cell, in our DFT code (156 atoms): 17 s on one H200.", "HISS in our DFT code: both charges' relaxations, the points of both curves, and the searches for lower electronic states (155 atoms): 219 s on one H100.", "HISS relaxation of the perfect supercell, and band edges in the primitive cell, in our DFT code (156 atoms): 28 s on one H200.", "r²SCAN in our DFT code: both charges' relaxations, the points of both curves, and the searches for lower electronic states (155 atoms): 930 s on 32 vCPUs (Intel Xeon 6975P-C).", "r²SCAN relaxation of the perfect supercell, and band edges in the primitive cell, in our DFT code (156 atoms): 12 s on one H200."]}